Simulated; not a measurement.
{"formula": "Na2NpTeO7", "space_group": "Ama2", "property": "electric field gradients and quadrupole couplings", "method": {"name": "r²SCAN", "program": "dft", "known_error": "In our tests on 74 crystals, none a known magnet or with a U, 83 quadrupole couplings lay typically 10% from the measured ones, but small ones can be far off, and in four salts with nearly degenerate d orbitals Fe's Mössbauer splittings were mostly 1.6 to 3 times too large."}, "notes": ["The gradients are for atoms at rest. Vzz is the tensor's principal value of largest size. A coupling is the size of eQVzz/h, for the isotope's tabulated quadrupole moment Q (Stone, IAEA, INDC(NDS)-0833, 2021). A site's number counts its element's sites in the structure's order.", "Spin–orbit coupling is left out, which can move the gradients at and beside Np and Te. In our tests it moved some heavy elements' by next to nothing, and Bi's in Bi₂Se₃ by over half.", "The gradients are those of the magnetic state, whose order, uneven filling of the orbitals or slight distortion can give a site a gradient or an asymmetry that the structure's symmetry forbids. Where it makes a site's atoms differ, the largest is given. An NQR line leaves out the hyperfine field of that order, which would split it.", "The remaining notes are on the crystal's structure and ground state.", "A partly filled 5f shell has several states in r²SCAN, and a calculation can end in one that is up to 0.1 eV per atom above the lowest, with another gap and another ranking of the magnetic orders.", "The ground state's moments on neptunium are the spins alone, without the orbital moments that spin–orbit coupling brings. The real moments on neptunium, and their order, may be quite different, or they may vanish.", "r²SCAN puts the filled 5f levels of neptunium too high and the empty ones too low, so the real gap may be much wider than r²SCAN's, as it was by 1.5 to 2 eV in our tests of three dioxides.", "With spin–orbit coupling a gap in r²SCAN is usually too narrow, so it needn't be nearer the real one than the gap without.", "r²SCAN can choose the wrong magnetic order, or give one to a crystal that really has none."], "caution": "Some of these results are doubtful; see the notes after them.", "values": {"sites": {"Na1": {"Vzz_1e21_V_per_m2": -0.31, "asymmetry": 0.47, "Vzz_axis": "at 13° to its shortest bond (to O)", "isotope": "23Na", "quadrupole_coupling_size_MHz": 0.789, "highest_NQR_line_MHz": 0.409}, "Na2": {"Vzz_1e21_V_per_m2": -0.38, "asymmetry": 0.92, "Vzz_axis": "along a", "isotope": "23Na", "quadrupole_coupling_size_MHz": 0.95, "highest_NQR_line_MHz": 0.538}, "Np": {"Vzz_1e21_V_per_m2": null}, "Te": {"Vzz_1e21_V_per_m2": 21.5, "asymmetry": 0.06}, "O1": {"Vzz_1e21_V_per_m2": 11.8, "asymmetry": 0.51, "isotope": "17O", "quadrupole_coupling_size_MHz": 7.33, "highest_NQR_line_MHz": 2.1}, "O2": {"Vzz_1e21_V_per_m2": 3.17, "asymmetry": 0.2, "isotope": "17O", "quadrupole_coupling_size_MHz": 1.96, "highest_NQR_line_MHz": 0.584}, "O3": {"Vzz_1e21_V_per_m2": 3.28, "asymmetry": 0.01, "isotope": "17O", "quadrupole_coupling_size_MHz": 2.03, "highest_NQR_line_MHz": 0.609}, "O4": {"Vzz_1e21_V_per_m2": 11.3, "asymmetry": 0.46, "isotope": "17O", "quadrupole_coupling_size_MHz": 6.98, "highest_NQR_line_MHz": 2.02}, "O5": {"Vzz_1e21_V_per_m2": 11.5, "asymmetry": 0.35, "isotope": "17O", "quadrupole_coupling_size_MHz": 7.13, "highest_NQR_line_MHz": 2.09}}}, "structure": {"cell": {"a": 7.505, "b": 10.394, "c": 7.507}, "sites": [["Na", "4a", 0, 0, 0], ["Na", "4b", 0.25, 0.23, 0.2677], ["Np", "4b", 0.25, 0.2397, 0.7554], ["Te", "4a", 0, 0, 0.5242], ["O", "4b", 0.25, 0.0533, 0.529], ["O", "4b", 0.25, 0.1512, 0.9673], ["O", "4b", 0.25, 0.3285, 0.5466], ["O", "8c", 0.0168, 0.3711, 0.2017], ["O", "8c", 0.0454, 0.3785, 0.84]], "relaxed_in": "r²SCAN", "starting_structure": "a guess, made by putting other elements into another crystal's structure, and relaxing or resizing it with learned potentials"}, "ground_state": {"method": "r²SCAN", "program": "dft", "energy_above_hull_meV_per_atom": 0, "magnetic_order": "antiferromagnetic", "kind_of_order_is_decided_in_this_method": false}, "notes_on_the_results": {"notes": ["In 10²¹ V/m², Vzz comes out as +76.8 (asymmetry 0.32) at Np. That isn't given as a value, since the f shell may be partly filled, and this calculation can't be relied on for which of its orbitals are filled.", "Where the asymmetry is near 1, Vzz's sign and axis say little.", "The remaining notes are on the crystal's structure and ground state.", "The magnetic order is undecided, since the lowest states are too close to rank with confidence.", "The gap depends on the order: in r²SCAN and on the same k-points, another state, with a net moment of 1.0 μB per formula unit, has a gap that is 0.06 eV narrower."]}, "run_times": {"this_property": ["r²SCAN single point with electric field gradients (22 atoms, 128 k-points, spin-polarised): 98 s on 16 vCPUs (Intel Xeon)."]}}